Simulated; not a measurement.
{"material": "amorphous Sb₄₂Ge₁₈Se₄₀", "family": "selector and phase-change alloys", "design": {"base": "Sb", "second": "Ge", "second_percent": 18, "third": "Se", "third_percent": 40, "fourth": null, "fourth_percent": 0}, "nominal_atomic_percent": {"Ge": 18.0, "Sb": 42.0, "Se": 40.0}, "method": "One cell of this glass, which learned potentials quenched from the melt and DFT then relaxed. One cell's values scatter about the glass's. The melts were cooled under a load, which was chosen to bring six trial glasses near their measured densities. So fast a quench leaves more disorder than a real glass has, and the composition may really crystallise or unmix. The cells were relaxed in r²SCAN+rVV10 at one k-point, without spin, first by VASP and then more tightly by our DFT code, which moved this cell's atoms by up to 0.70 Å. The density, the neighbours, the spectrum and HSE06's levels are our DFT code's, of the cells as it left them. The moduli, the formation energy and any dielectric constant are VASP's, of the cells as VASP had left them. A cell counts as relaxed if no force is over 0.15 eV/Å. A learned potential proposes how the ions follow a strain or a field, and directions in which it slides are pinned. That can leave one cell's modulus a fifth too high. The moduli are Voigt's averages, an upper bound. Neighbours are counted within 0.4 Å of the sum of their covalent radii but not across four-membered rings, and their means are over the atoms. The mean bond length averages each kind of bond's median. The formation energy is from the elements' crystals and molecules, whose runs had their own cutoff and k-meshes, with no correction. The electrons' responses are plain r²SCAN's. The spectrum is our DFT code's, of independent electrons on a 2×2×2 mesh, with the empty bands raised by HSE06's shift. Tauc's line is fitted where α is 100,000 to 400,000 per cm. The index is at 1550 nm, from that spectrum alone. The index leaves out the defects' absorption, below the Tauc gap or under 0.25 eV in r²SCAN. A nearly gapless cell's index can be a fifth from the others'. In plain r²SCAN this cell's gap is 0.56 eV at Γ, but 0.22 eV on the spectrum's mesh, so a gap at Γ overstates its band gap.", "check_against_measurements": {"summary": "Against measurements on chalcogenide films and glasses, this method's mean error, and its root-mean-square error in a change, were: density 3% low and 4% (32 cases, and 1 with no value); Young's modulus 14% low and 20% (32 cases); index 7% high and 11% (18 cases); dielectric constant κ 4% high and 24% (8 cases, and 2 with no value); Tauc gap 22% low and 29% (27 cases). Over amorphous materials of all sorts, they were 1% high and 2% for 50 bond lengths, and 1% high and 13% for 53 coordination numbers. Between like materials the Tauc gap did no better than predicting no change. There were too few cases to judge dielectric constant κ. No formation energy or thermal conductivity was compared. The check didn't have our DFT code's relaxation, spectra and levels, so the errors with those are untested.", "properties": {"density": {"bar": "met", "least_change_taken_as_resolved": "10%"}, "Young's modulus": {"bar": "missed, with an error in a change of 20%, against a bar of 13% and 44% for predicting no change", "least_change_taken_as_resolved": "22%"}, "refractive index": {"bar": "missed, with an error in a change of 11%, against a bar of 3.5% and 22% for predicting no change", "least_change_taken_as_resolved": "13%"}, "mean bond length": {"bar": "missed, with an error in a change of 2.7% among films, against a bar of 2% and 22% for predicting no change", "least_change_taken_as_resolved": "4%"}, "mean coordination number": {"bar": "missed, with an error in a change of 13% (15% among films), against a bar of 10% and 69% for predicting no change", "least_change_taken_as_resolved": "17%"}}, "failed": {"Tauc gap, between like materials": "an error in a change of 29%, against a bar of 9% and 24% for predicting no change"}}, "atoms_in_the_cell": {"Ge": 18, "Sb": 42, "Se": 40}, "density_g_per_cm3": 5.334, "mean_coordination": 2.82, "mean_bond_length_angstrom": 2.641, "formation_energy_ev_per_atom": -0.066, "refractive_index": 4.276, "tauc_gap_ev": 0.58, "hse06_gap_between_levels_at_gamma_ev": 0.788, "failures": ["It gave no response to a field. As VASP had left it, its gap in r²SCAN is under 0.25 eV, which is too narrow for a finite field.", "It gave no elastic constants. The learned potential, which proposes the ions' moves, kept sliding into other minima."], "structure_from_the_learned_potential": {"cubic_cell_side_angstrom": 14.29, "positions_angstrom": {"Ge": [[10.81, 3.954, 11.957], [5.79, 8.105, 6.758], [9.587, 11.825, 3.634], [1.241, 4.676, 8.728], [13.191, 5.174, 14.034], [7.569, 4.906, 5.701], [6.99, 4.618, 12.865], [8.707, 3.174, 9.079], [11.002, 13.995, 1.133], [0.35, 2.795, 11.693], [7.427, 11.548, 2.593], [8.565, 1.175, 12.213], [8.599, 11.77, 9.495], [14.02, 10.597, 12.005], [1.8, 11.948, 13.994], [13.583, 6.43, 10.788], [5.613, 9.777, 10.063], [12.024, 10.862, 8.694]], "Sb": [[2.789, 2.318, 7.534], [6.673, 0.69, 4.822], [1.74, 13.284, 10.229], [10.164, 1.947, 2.418], [7.309, 6.389, 10.884], [3.576, 1.139, 10.014], [5.182, 13.632, 8.41], [2.147, 0.754, 3.002], [10.622, 0.056, 7.027], [5.503, 5.078, 9.119], [1.726, 1.56, 0.145], [6.578, 2.046, 2.245], [13.562, 0.21, 4.163], [3.113, 7.364, 1.566], [4.514, 7.165, 13.227], [11.21, 7.712, 11.233], [11.117, 11.228, 1.569], [0.039, 1.431, 7.812], [13.066, 6.973, 7.452], [3.631, 13.841, 13.45], [1.135, 7.449, 4.078], [3.338, 14.095, 6.171], [0.97, 13.023, 7.403], [9.386, 8.762, 1.172], [4.743, 4.135, 3.113], [13.889, 9.191, 5.744], [12.168, 3.562, 6.415], [9.641, 10.423, 5.849], [3.246, 9.344, 4.736], [12.693, 2.845, 3.612], [5.38, 12.43, 3.964], [4.968, 2.872, 12.62], [10.787, 5.836, 3.191], [9.171, 11.792, 13.178], [4.07, 10.088, 1.769], [3.577, 4.966, 11.227], [9.482, 0.065, 4.404], [0.381, 8.247, 1.473], [12.14, 11.94, 6.245], [8.225, 12.675, 7.054], [5.611, 9.925, 12.781], [4.699, 14.244, 1.849]], "Se": [[7.329, 12.735, 0.496], [8.938, 3.367, 13.602], [13.4, 13.857, 1.654], [1.779, 9.868, 6.959], [8.104, 9.279, 12.883], [0.608, 6.175, 12.734], [0.275, 4.849, 6.387], [7.854, 9.506, 9.231], [5.41, 3.981, 5.737], [4.548, 7.945, 8.868], [3.421, 3.555, 0.377], [0.967, 7.221, 9.266], [10.974, 8.382, 3.367], [7.367, 12.717, 11.266], [5.85, 10.35, 6.074], [10.738, 0.088, 13.047], [13.917, 12.669, 13.158], [4.03, 11.456, 9.237], [4.288, 7.038, 5.282], [7.895, 6.98, 6.86], [10.824, 12.09, 10.33], [8.182, 5.11, 3.419], [13.865, 0.709, 10.345], [11.048, 8.702, 8.596], [12.812, 2.86, 13.508], [7.158, 9.198, 2.412], [10.12, 1.65, 10.193], [1.673, 11.248, 1.993], [6.441, 6.134, 0.346], [13.972, 5.661, 1.891], [8.932, 3.079, 6.682], [12.255, 9.371, 12.964], [11.037, 5.901, 5.797], [11.069, 6.112, 13.604], [2.484, 3.125, 3.938], [6.533, 2.612, 9.755], [14.197, 10.523, 9.652], [9.457, 5.367, 9.796], [13.247, 4.174, 9.94], [1.954, 9.939, 12.654]]}}, "structure_relaxed_by_dft": {"cubic_cell_side_angstrom": 14.394, "positions_angstrom": {"Ge": [[10.876, 3.788, 11.97], [5.861, 8.233, 6.864], [9.678, 11.972, 3.53], [1.24, 4.567, 8.76], [13.274, 5.356, 14.026], [7.66, 5.039, 5.795], [7.131, 4.623, 12.925], [8.735, 3.116, 9.053], [11.372, 14.364, 1.076], [0.351, 2.853, 11.782], [7.502, 11.582, 2.533], [8.462, 1.025, 12.107], [8.712, 11.933, 9.583], [14.074, 10.555, 12.141], [1.616, 12.043, 14.193], [13.893, 6.526, 10.767], [5.732, 9.818, 10.294], [12.086, 10.826, 8.703]], "Sb": [[2.927, 1.984, 7.198], [6.73, 0.531, 4.936], [1.459, 13.703, 10.583], [10.377, 2.072, 2.504], [7.513, 6.391, 10.94], [3.492, 1.149, 9.917], [5.095, 13.475, 8.666], [2.012, 1.078, 2.853], [10.712, 0.061, 6.97], [5.57, 5.251, 9.187], [1.713, 1.731, 14.38], [6.475, 1.741, 2.297], [14.046, 0.333, 4.488], [3.109, 7.461, 1.563], [4.59, 7.19, 13.351], [11.508, 7.802, 11.227], [11.281, 11.672, 1.475], [0.146, 1.334, 7.203], [12.984, 7.104, 7.464], [3.502, 13.891, 13.61], [1.124, 7.474, 4.138], [3.181, 13.603, 6.421], [0.761, 13.0, 7.827], [9.593, 8.659, 1.34], [4.996, 4.099, 3.143], [13.906, 9.243, 5.699], [12.283, 3.641, 6.544], [9.763, 10.522, 5.782], [3.157, 9.436, 4.856], [12.874, 2.828, 3.769], [5.468, 12.375, 4.05], [5.089, 2.905, 12.637], [10.421, 6.124, 2.702], [9.43, 11.875, 13.463], [3.948, 10.163, 1.752], [3.716, 5.059, 11.356], [9.527, 0.11, 4.361], [0.364, 8.308, 1.52], [12.278, 12.032, 6.285], [8.37, 12.754, 7.098], [5.894, 9.905, 12.983], [4.454, 14.169, 1.986]], "Se": [[7.346, 12.723, 0.431], [9.023, 3.366, 13.68], [13.717, 0.201, 1.253], [1.638, 9.893, 7.043], [8.334, 9.205, 13.048], [0.653, 6.322, 12.841], [0.239, 4.945, 6.473], [7.937, 9.668, 9.372], [5.567, 3.959, 5.764], [4.662, 8.026, 9.003], [3.606, 3.592, 0.339], [1.297, 7.047, 9.331], [11.118, 8.453, 3.544], [7.434, 13.004, 11.22], [5.879, 10.527, 6.387], [10.663, 0.046, 13.112], [13.817, 12.592, 13.353], [4.031, 11.5, 9.903], [4.335, 7.175, 5.407], [7.952, 7.063, 7.075], [10.971, 12.097, 10.375], [7.964, 5.543, 3.509], [13.781, 0.863, 10.758], [10.889, 8.84, 8.26], [12.992, 3.042, 13.667], [7.269, 9.195, 2.462], [10.034, 1.461, 10.114], [1.614, 11.403, 2.108], [6.501, 6.103, 0.321], [13.797, 5.825, 1.854], [9.049, 3.164, 6.644], [12.321, 9.317, 13.163], [11.202, 5.955, 5.929], [11.1, 6.109, 13.237], [2.638, 3.253, 3.978], [6.531, 2.691, 9.684], [14.184, 10.202, 9.766], [9.59, 5.242, 9.878], [13.367, 4.275, 10.015], [1.926, 10.036, 12.889]]}}, "structure_as_vasp_had_left_it": {"cubic_cell_side_angstrom": 14.387, "positions_angstrom": {"Ge": [[10.955, 3.808, 12.028], [5.844, 8.128, 6.84], [9.765, 11.909, 3.512], [1.131, 4.66, 8.805], [13.316, 5.292, 14.072], [7.642, 4.982, 5.776], [7.032, 4.597, 12.935], [8.776, 3.124, 9.089], [11.137, 14.239, 1.18], [0.575, 2.612, 12.067], [7.553, 11.61, 2.558], [8.545, 1.136, 12.233], [8.598, 11.873, 9.486], [14.095, 10.609, 12.117], [1.729, 11.986, 14.185], [13.661, 6.482, 10.806], [5.672, 9.808, 10.183], [12.081, 10.94, 8.749]], "Sb": [[2.865, 2.282, 7.29], [6.806, 0.57, 4.901], [1.587, 13.63, 10.449], [10.288, 2.154, 2.497], [7.45, 6.371, 10.956], [3.535, 1.234, 9.942], [5.337, 13.615, 8.836], [2.17, 0.64, 3.378], [10.663, 0.035, 7.018], [5.565, 5.164, 9.19], [1.684, 1.444, 0.184], [6.529, 1.839, 2.279], [13.629, 0.376, 4.336], [3.115, 7.45, 1.556], [4.561, 7.222, 13.328], [11.288, 7.748, 11.257], [11.091, 11.35, 1.268], [0.153, 1.417, 7.109], [13.113, 7.085, 7.412], [3.585, 13.851, 13.576], [1.153, 7.503, 4.118], [3.389, 14.007, 6.31], [0.946, 13.118, 7.585], [9.553, 8.676, 1.214], [4.837, 4.039, 3.157], [13.999, 9.31, 5.722], [12.297, 3.649, 6.446], [9.765, 10.478, 5.787], [3.274, 9.415, 4.831], [12.808, 2.985, 3.652], [5.52, 12.45, 4.021], [4.95, 2.883, 12.694], [10.67, 6.085, 3.097], [9.244, 11.978, 13.313], [4.075, 10.126, 1.754], [3.668, 5.062, 11.342], [9.608, 0.096, 4.351], [0.376, 8.332, 1.495], [12.25, 12.037, 6.296], [8.297, 12.717, 7.001], [5.757, 10.033, 12.89], [4.565, 14.205, 1.939]], "Se": [[7.334, 12.828, 0.498], [8.977, 3.34, 13.65], [13.505, 14.182, 1.646], [1.78, 9.893, 7.034], [8.22, 9.328, 13.011], [0.589, 6.367, 12.788], [0.275, 4.947, 6.397], [7.924, 9.582, 9.336], [5.544, 3.911, 5.759], [4.608, 7.95, 8.972], [3.39, 3.496, 0.364], [0.945, 7.226, 9.258], [11.161, 8.587, 3.429], [7.231, 12.973, 11.067], [5.944, 10.378, 6.238], [10.728, 0.072, 13.128], [13.926, 12.608, 13.382], [4.053, 11.44, 9.371], [4.315, 7.082, 5.376], [7.928, 6.97, 7.104], [10.824, 12.192, 10.342], [8.08, 5.473, 3.512], [13.945, 0.84, 10.714], [11.085, 8.812, 8.501], [13.039, 2.955, 13.762], [7.302, 9.235, 2.433], [10.098, 1.518, 10.19], [1.721, 11.367, 2.11], [6.471, 6.13, 0.326], [13.939, 5.805, 1.884], [9.054, 3.14, 6.677], [12.239, 9.432, 13.009], [11.148, 5.986, 5.759], [11.133, 6.059, 13.432], [2.49, 3.13, 3.918], [6.586, 2.661, 9.764], [14.254, 10.596, 9.739], [9.588, 5.256, 9.952], [13.281, 4.259, 10.004], [1.938, 9.989, 12.844]]}}, "run_times": ["melt and quench on a learned NEP in LAMMPS, and an anneal on PET-MAD-S 1.6, 6 runs (100 atoms): 1,031 to 1,185 s each on 4 vCPUs (AMD EPYC).", "r²SCAN+rVV10 relaxation in our DFT code, 6 runs (100 atoms): 89 to 199 s each on 8 vCPUs (AMD EPYC).", "r²SCAN optical spectrum and HSE06 levels in our DFT code, 6 runs (100 atoms): 112 to 230 s each on 16 vCPUs (AMD EPYC, Intel Xeon)."]}